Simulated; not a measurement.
{"formula": "ZnIrTeO6", "space_group": "P-31c", "property": "refractive index and optical absorption", "method": {"name": "r²SCAN by independent particles, moved to HSE06's gap, without excitons, local fields, phonons or spin–orbit coupling", "program": "The DFT code (and the DFT code for the ground state's spin–orbit coupling)", "known_error": "We have no test on magnets, and in our tests on 54 other crystals with direct gaps over 1.2 eV, it missed the refractive index measured below the gap by 3% on average."}, "notes": ["Spin–orbit coupling, which is left out, may change the gap and this spectrum.", "The onsets share the error of HSE06's gap. In our one test on a magnet of a 4d or 5d metal HSE06's gap was about 2 eV wider than the measured one, and in 44 magnetic insulators of 3d metals it missed by 0.7 eV on average.", "The remaining notes are on the crystal's structure and ground state.", "The magnetic orders were compared without spin–orbit coupling, which is strong on Ir, and can change which is lowest.", "r²SCAN can choose the wrong magnetic order, or give one to a crystal that really has none."], "caution": "Some of these results are doubtful; see the notes after them.", "structure": {"cell": {"a": 5.161, "c": 8.815}, "sites": [["Zn", "2b", 0, 0, 0], ["Ir", "2c", "1/3", "2/3", 0.25], ["Te", "2d", "2/3", "1/3", 0.25], ["O", "12i", 0.0055, 0.3515, 0.6323]], "relaxed_in": "r²SCAN", "starting_structure": "a calculated one from the Alexandria database"}, "values": {"refractive_index_at_long_wavelengths": 2.86, "electronic_permittivity": 8.37, "refractive_index_at_589_nm": 1.61, "refractive_index_at_589_nm_by_polarisation": {"across c": 1.48, "along c": 1.88}, "birefringence_at_long_wavelengths": 0.959, "birefringence_at_589_nm": 0.622, "abbe_number": null, "onset_of_direct_absorption_at_1_per_μm_eV": 1.42, "onset_above_band_gap_eV": 0.07, "onset_of_direct_absorption_at_10_per_μm_eV": 1.42, "direct_absorption_at_589_nm_per_μm": 33, "efficiency_of_an_ideal_solar_cell_0.5_μm_thick_by_direct_absorption_percent": 29.0}, "ground_state": {"method": "r²SCAN", "program": "The DFT code, and the DFT code for spin–orbit coupling, in r²SCAN's locally collinear form", "energy_above_hull_meV_per_atom": 80, "magnetic_order": "antiferromagnetic", "kind_of_order_is_decided_in_this_method": false}, "notes_on_the_results": {"notes": ["Every transition is moved up by 1.13 eV, which makes the least direct gap 1.42 eV, as in HSE06. The band gap in HSE06 is 1.34 eV, and without phonons nothing is absorbed between the two.", "The transition across r²SCAN's least direct gap is weak: its Kane energy 2|p|²/m is 0.08 eV, as a mean over polarisations (0.12 across c and 0.00 along c). No transition at that point up to 3.0 eV higher has a mean Kane energy of 1 eV. But absorption is strong just above that gap, so the transition across the least direct gap doesn't describe the edge.", "The polarisations' onsets lie close together: their spread, from where one reaches 1 per μm to where all do, is 0.02 eV.", "Up to 8 eV, the mean ε₂, smoothed, has peaks of 15 at 1.6 eV and 3.3 at 4.4 eV.", "Light of 589 nm lies above the direct gap, so the index there is the real part of a complex one, which we haven't tested and which can change fast with the wavelength. The mean index doesn't rise from 656 nm to 486, where it is 2.26 and 1.47, so it has no Abbe number.", "The mean indices, the absorption, its onsets and the efficiency are from n and k averaged over the three principal polarisations, whose permittivities are the eigenvalues of the complex tensor. The electronic permittivity is the mean of those eigenvalues in the static limit, and so needn't be the mean index squared. At 589 nm the three polarisations have indices of 1.26, 1.69 and 1.88, and coefficients 4πk/λ of 31, 63 and 6.1 per μm. The calculated state has less symmetry than the space group, so the principal polarisations aren't those that the space group singles out, and this spectrum is that of one domain. A figure across c is from ε averaged over that plane. Where the polarisations differ much, a real film or powder can be far from their mean, depending on its grains' size and orientation. Strong transitions at lower photon energies push at least one polarisation's ε₁ near or below zero there. Local fields and those transitions' lifetimes would move and weaken that resonance, so the values at this wavelength are only rough.", "Sunlight (AM1.5G) offers 34.9 mA/cm² above the band gap of 1.34 eV, of which a film 500 nm thick on a mirror, with no reflection at its front, absorbs 30.2 by direct transitions. With only the radiative loss of a perfect absorber with that gap, a film's efficiency would be 29.0%. That is as uncertain as the absorption near the edge.", "The shift exceeds the gap that it corrects, so the strength of the absorption near the edge is uncertain. Where that absorption is strong, the index is uncertain too, even at long wavelengths. In a magnet one shift for all transitions is crude, and those within an ion's own shell, which colour many such crystals, are missing. Its magnetic order, with its orbitals, has less symmetry than the given structure, and so adds to any difference between polarisations. Domains, or warmth, would average that part out. If p, d or f levels of Ir and Te form a band edge, spin–orbit coupling mixes them, which can brighten a weak or forbidden transition, though not one that parity forbids.", "The order of its spins splits polarisations that the given structure makes alike, so the spread of the onsets is unsure, and the birefringence may owe something to that order.", "HSE06 can hold up moments and open a false gap in a compound of a 4d or 5d metal that is really a metal, as many ruthenates and molybdates are.", "The remaining notes are on the crystal's structure and ground state.", "The magnetic order is undecided, since the lowest states are too close to rank with confidence.", "The gap depends on the order: in r²SCAN and on the same k-points, another state, with a net moment of 1.0 μB per formula unit, has a gap that is 0.10 eV narrower.", "A distortion to a lower symmetry strains the crystal by up to 0.5% and shifts atoms by up to 0.04 Å, which is averaged out in the structure that is given.", "Without a U, the gap in r²SCAN of a compound with moments on an open d shell can be several times too narrow.", "Spin–orbit coupling takes the ground state's largest spin moment from 0.43 to 0.22 μB.", "The two runs' gaps are 0.29 eV with the coupling and 0.23 eV without it. The gap with the coupling is given as it stands, so its difference from the ground state's own gap includes the change of PAW data. With the coupling, single spins ended up to 24° from their starting order and axis, so its changes include that.", "With spin–orbit coupling, Ir's spin density can point many ways within each atom, and r²SCAN has no unique form for that. The run with it takes the locally collinear form, which follows the spin's direction at each point. The gap and Ir's spin can depend strongly on that choice, and on the code. The projected form, which is the DFT code's default and takes only the spin along one axis, tends to give narrower gaps, and the multicollinear form wider ones. None is known to be the most accurate."]}, "run_times": {"this_property": ["HSE06 single point with band energies (36 atoms, 16 k-points, bands at 9 k-points, spin-polarised): 4.1 min on 16 vCPUs (AMD EPYC).", "r²SCAN single point with independent-particle optics, 2 runs (36 atoms, 90 k-points, spin-polarised): 2.7 min (1 k-point for the optics, 61 empty bands) and 76 min (114 empty bands) on 16 vCPUs (AMD EPYC).", "Together these used 22 vCPU-hours."]}}